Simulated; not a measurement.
{"formula": "CsAsS2", "space_group": "C2/c", "property": "band gap", "method": {"name": "HSE06, without phonons or spin–orbit coupling, but for the values that name the coupling", "program": "dft", "known_error": "In our tests on 150 semiconductors to which it gave 1 to 4 eV, HSE06 missed the measured gap by 0.3 eV on average, and was up to about 1 eV too narrow in ionic ones."}, "notes": ["HSE06's band edges were sought on its k-mesh, at points where the ground state's bands lie at or near their edges, and where its own levels pointed to a narrower gap. So a place that symmetry doesn't fix is usually taken from those bands, and is only rough.", "Coordinates of k are in the reciprocal axes of the conventional cell."], "structure": {"cell": {"a": 8.414, "b": 10.986, "c": 6.464, "beta": 115.41}, "sites": [["Cs", "4e", 0, 0.1662, 0.25], ["As", "4e", 0, 0.5607, 0.25], ["S", "8f", 0.1928, 0.4399, 0.1944]], "relaxed_in": "r²SCAN+rVV10", "starting_structure": "a calculated one, made by putting other elements into a structure from the Materials Project or the Crystallography Open Database and relaxing it with the learned potential PET-OMat"}, "values": {"band_gap_eV": 2.73, "gap_type": "indirect, but nearly direct", "valence_top_at": "near k = (0.19, 0.01, −0.2)", "conduction_bottom_at": "zone-boundary point k = (0, 1, 0)", "least_direct_gap_eV": 2.74, "least_direct_gap_at": "zone-boundary point k = (0, 1, 0)", "band_gap_with_spin_orbit_eV": 2.72}, "ground_state": {"method": "r²SCAN+rVV10", "program": "dft", "energy_above_hull_meV_per_atom": 65, "band_gap_eV": 2.06, "magnetic_order": "none"}, "notes_on_the_results": {"notes": ["The gap with spin–orbit coupling is HSE06's, less the 0.01 eV that the coupling takes from the gap in r²SCAN on this structure.", "The remaining notes are on the crystal's structure and ground state.", "The crystal lies 65 meV per atom above another structure of this formula, one built by analogy with a form of CsAsSe₂, in space group P2_1/c."]}, "run_times": {"this_property": ["HSE06 single point with band energies (8 atoms, 36 k-points, bands at 10 k-points): 17 s on 16 vCPUs (AMD EPYC).", "r²SCAN single point, 2 runs (8 atoms): 7 s (36 k-points) and 16 s (144 k-points) on 4 vCPUs (Intel Xeon).", "r²SCAN single point with band energies (8 atoms, 36 k-points, bands at 107 k-points): 9 s on 16 vCPUs (Intel Xeon).", "r²SCAN single point with band energies, 2 runs (8 atoms, 36 k-points): 18 s (bands at 71 k-points) and 18 s (bands at 55 k-points) on 4 vCPUs (Intel Xeon).", "r²SCAN+SOC single point with band energies (8 atoms, 36 k-points, with a search for the band edges over many further k-points): 11 s on 16 vCPUs (Intel Xeon).", "Together these used 14 vCPU-minutes.", "Of these, the runs added for a study of the band edges with spin–orbit coupling (methods run: r²SCAN, r²SCAN+SOC) used 9.3 vCPU-minutes.", "A calculation may also rest on runs that weren't added for it."]}}